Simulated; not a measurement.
{"formula": "TiTaNb3", "space_group": "C2/m", "property": "orbital make-up of the electronic states", "method": {"name": "r²SCAN, with Löwdin's projections of the states", "program": "our DFT code", "known_error": "In our tests on 61 crystals, our DFT code and VASP agreed within 0.05 eV on a centre and 1 point on a share nine times in ten, but another choice of orbitals often changes a share by 10 to 60% of itself, and typically moves a centre by 0.1 eV, or by 0.3 for an early metal's d and 0.7 for a metal's p."}, "notes": ["Our DFT code projects the states on free atoms' orbitals, made orthogonal by Löwdin's method, and our own script averages over energy, so counts and shares are approximate.", "A shell's centre is the mean energy of the middle 80% of its filled states, over all its element's atoms, and its marks are the means around their 10% and 90% points. Its count includes its share of the bonds, so a formally empty shell has one too.", "Energies are from the Fermi level, and states are counted down to −17 eV. A shell may have gaps between its marks, so its centre is a mean and needn't be a level. Weight in a distant band can pull a mark far out, and the centre too.", "Densities of states are of both spins, and are converged to about 5%, except beside narrow peaks and in dips. Those at the Fermi level are averaged over about 0.1 eV, so beside a steep edge they take in its tail.", "The rest of the states lies in shells that aren't named, such as most elements' outer s, or in no orbital, as between the atoms. Most metals' empty p shells aren't projected on, so their neighbours' counts and shares take in part of that weight.", "These states are calculated without spin–orbit coupling, which would split Ta 5d."], "structure": {"cell": {"a": 13.954, "b": 4.613, "c": 5.768, "beta": 106.13}, "sites": [["Ti", "4i", 0.1018, 0, 0.1567], ["Ta", "4i", 0.3045, 0, 0.46], ["Nb", "4i", 0.0988, 0, 0.6509], ["Nb", "4i", 0.2953, 0, 0.9474], ["Nb", "4i", 0.493, 0, 0.2414]], "relaxed_in": "r²SCAN", "starting_structure": "a calculated one from the Alexandria database"}, "values": {"filled_shells": {"Ti 3d": {"electrons_per_atom": 2.7, "centre_eV": -1.25, "lower_mark_eV": -2.9, "upper_mark_eV": -0.2}, "Ta 5d": {"electrons_per_atom": 4.0, "centre_eV": -1.7, "lower_mark_eV": -3.3, "upper_mark_eV": -0.3}, "Nb 4d": {"electrons_per_atom": 4.4, "centre_eV": -1.63, "lower_mark_eV": -3.3, "upper_mark_eV": -0.3}}, "states_at_the_fermi_level_per_eV_per_atom": 1.42, "mean_states_per_eV_per_atom_in_ranges_from_the_fermi_level": {"−1.5 to 0 eV": 1.56, "−0.3 to 0 eV": 1.53, "0 to 0.3 eV": 1.29, "0 to 1.5 eV": 0.76}, "shares_at_the_fermi_level_percent": {"Nb 4d": 47, "Ti 3d": 22, "Ta 5d": 15, "the rest": 15}, "states_at_the_fermi_level_per_eV_per_atom_of_its_element": {"Ti 3d": 1.57, "Ta 5d": 1.09, "Nb 4d": 1.12}}, "ground_state": {"method": "r²SCAN", "program": "our DFT code", "energy_above_hull_meV_per_atom": 19, "magnetic_order": "none"}, "notes_on_the_results": {"notes": ["Within 1.5 eV of the Fermi level the density of states, per eV and atom and averaged over about 0.1 eV, is highest (1.85) at −1.40 eV. It stays above half of that from −1.63 to +0.58 eV, which reaches beyond those 1.5 eV. Within 1.5 eV of the Fermi level it is lowest (0.37) at +1.25 eV."]}, "run_times": {"this_property": ["Our DFT code, r²SCAN single point with density of states (10 atoms, 448 k-points, 2,700-point k-mesh for the density of states): 63 s on 16 vCPUs (AMD EPYC)."]}}